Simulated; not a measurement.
{"formula": "KSnBrF2", "space_group": "P2_1/m", "property": "effective masses", "method": {"name": "r²SCAN+rVV10 without spin–orbit coupling or phonons, as the bare bands' conductivity masses, averaged over each edge's carriers at 300 K", "program": "The DFT code and BoltzTraP2 26.3.1", "known_error": "In our tests against HSE06 with spin–orbit coupling, r²SCAN's mean masses were 8% off for the electrons of 12 semiconductors and 13% off for the holes of nine, which were mostly too light."}, "notes": ["A carrier's mass is the harmonic mean over directions.", "The distance to the next band is the least at one k-point, among the states within 0.1 eV of the edge.", "Spin–orbit coupling on its heavy atoms can change the masses markedly.", "Coordinates of k are in the reciprocal axes of the conventional cell.", "The remaining notes are on the crystal's structure and ground state.", "The gap of a halide in r²SCAN+rVV10 is typically 25 to 35% too narrow, by our tests."], "structure": {"cell": {"a": 6.869, "b": 4.318, "c": 8.057, "beta": 99.53}, "sites": [["K", "2e", 0.1839, 0.25, 0.4082], ["Sn", "2e", 0.2016, 0.25, 0.9165], ["Br", "2e", 0.6192, 0.25, 0.3084], ["F", "2e", 0.9472, 0.25, 0.0663], ["F", "2e", 0.9967, 0.25, 0.701]], "relaxed_in": "r²SCAN+rVV10", "starting_structure": "a calculated one from the Alexandria database"}, "values": {"electron_mass_mₑ": 0.77, "electron_masses_by_direction_mₑ": {"along b": 0.55, "normal to the ab plane": 0.73, "along a": 1.4}, "electron_density_of_states_mass_mₑ": 0.97, "effective_density_of_conduction_states_at_300_K_per_cm3": 2.4e+19, "conduction_bottom_at": "zone-boundary point k = (0, 0, 0.5)", "distance_to_the_next_conduction_band_eV": 0.48, "hole_mass_mₑ": 2.5, "hole_masses_by_direction_mₑ": {"along [10−1]": 1.7, "at 10° from [101]": 3.2, "along b": 3.2}, "hole_density_of_states_mass_mₑ": 4.9, "effective_density_of_valence_states_at_300_K_per_cm3": 2.7e+20, "valence_top_at": "near k = (0.3, 0, 0.31)", "distance_to_the_next_valence_band_eV": 0.3}, "ground_state": {"method": "r²SCAN+rVV10", "program": "dft", "energy_above_hull_meV_per_atom": 19, "magnetic_order": "none"}, "run_times": {"this_property": ["r²SCAN+rVV10 single point with band energies, 6 runs (10 atoms, 48 k-points): from 5 s (bands at 139 k-points) to 12 s (bands at 320 k-points) on 16 vCPUs, summing to 51 s.", "r²SCAN+rVV10 single point with band energies (10 atoms, 48 k-points, bands at 1 k-point): 10 s on 4 vCPUs (Intel Xeon).", "BoltzTraP2, band interpolation and Boltzmann transport (10 atoms, 4 bands, 704 irreducible k-points): 31 s on 4 vCPUs (AMD EPYC).", "Together these used 16 vCPU-minutes."]}}